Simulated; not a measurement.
{"formula": "Ra2UPuO6", "space_group": "Fm-3m", "property": "altermagnetism and spin splitting", "method": {"name": "r²SCAN+U (U = 1 eV on uranium and 1 eV on Pu)", "program": "dft", "known_error": "Its classing of a given order agreed with a second analysis for all 137 antiferromagnets in our tests, so it is as sure as the calculated order and structure."}, "notes": ["The values leave out spin–orbit coupling.", "The remaining notes are on the crystal's structure and ground state.", "Nearly all the compounds of Ra from which the hull is built are copies of like elements' compounds, so a missing competing phase is likelier than usual.", "The moments on uranium and plutonium are the spins alone, without the orbital moment, which opposes the spin and is usually as large or larger. The real moments on uranium and plutonium, and their order, may be quite different, or they may vanish. With five 5f electrons plutonium's real moment is about 1 μB at most, and with six it is zero, so a larger spin here doesn't mean a larger real moment.", "In our tests on UO₂, CeO₂ and CeF₃, the gap in r²SCAN+U was about 1 to 3 eV too narrow (against the measured gaps in Chen and Kaltsoyannis, J. Phys. Chem. C 126, 11426, 2022; Lukens et al., Chemical Science, 2023; and Itoh et al., Journal of Luminescence, 2009).", "With spin–orbit coupling a gap in r²SCAN+U is usually too narrow, so it needn't be nearer the real one than the gap without.", "r²SCAN+U can choose the wrong magnetic order, or give one to a crystal that really has none."], "caution": "The crystal's structure or ground state is in some doubt; see the notes after the results.", "values": {"is_altermagnet": false, "largest_spin_moment_within_a_sphere_μB": 4.32}, "structure": {"cell": {"a": 8.958}, "sites": [["Ra", "8c", 0.25, 0.25, 0.25], ["U", "4a", 0, 0, 0], ["Pu", "4b", 0.5, 0.5, 0.5], ["O", "24e", 0.2407, 0, 0]], "relaxed_in": "r²SCAN+U (U = 1 eV on uranium and 1 eV on Pu)", "starting_structure": "a guess, made by putting other elements into another crystal's structure, with its cell estimated from like compounds, by learned potentials and a fit to DFT's volumes"}, "ground_state": {"method": "r²SCAN+U", "program": "dft", "energy_above_hull_meV_per_atom": 0, "magnetic_order": "antiferromagnetic"}, "notes_on_the_results": {"notes": ["In the calculated order, spins are opposed in 1/3 of the Pu–U pairs at 4.48 Å and in 2/3 of the Pu–Pu pairs at 6.33 Å. The real crystal's pattern can be another.", "It isn't an altermagnet, since a translation takes one spin's atoms to the other's, which makes the two spins' bands the same at every k-point. None of the orders that were searched is one.", "The remaining notes are on the crystal's structure and ground state.", "An order of the f orbitals strains the crystal by up to 0.3% and shifts atoms by up to 0.01 Å, which is averaged out in the structure that is given."]}}